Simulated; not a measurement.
{"reaction": "SiMe2(NMe2)2 + NH3 → SiMe(NH2)(NMe2)2 + CH4", "what": "Exchange of Me in bis(dimethylamino)dimethylsilane with NH3, in the gas", "ligands": {"Me": "methyl", "NMe2": "dimethylamido", "NH2": "amido"}, "about": "Each species is calculated as one uncharged molecule in vacuum, in its lowest form found, whatever its form in a real solid, liquid or vapour. Molecules are chosen to fill series, and some have never been made.", "series": ["Exchange of Me in SiMe2Z2 with NH3, in the gas", "Exchange of Me in SiMe2(NMe2)2 with a co-reactant, in the gas"], "method": {"program": "The DFT code, in Gaussian basis sets, with all electrons and scalar relativity (X2C).", "structures": "Shapes, conformers and spins were searched with the learned potential OrbMol-v2. The lowest few of each spin were then relaxed in PBE0-D3(BJ), which also gave the harmonic vibrations. That used x2c-TZVPPall on C and H, and the energies' basis on other atoms.", "energies": "Single points on those structures, each with a search for lower electronic states, in x2c-TZVPPall (quadruple zeta from K on) with added diffuse functions, and with no counterpoise correction. Open shells are unrestricted, and so is a singlet where that lowers it. Each species has the spin that is lowest in ωB97M-V, which is the main method. ωB97M(2) is a double hybrid.", "CCSD(T)": "On restricted Hartree–Fock orbitals, in x2c-TZVPPall, plus MP2's change on going to x2c-QZVPPall with added diffuse functions. Hf to Hg instead have cc-pwCVTZ-PP and cc-pwCVQZ-PP, with core potentials. The valence is correlated, with any shells just under it, and the rest is frozen. It isn't extrapolated to a complete basis.", "thermal_terms": "An ideal gas at 1 bar, of rigid rotors with PBE0-D3(BJ)'s unscaled harmonic vibrations. The entropy of modes under about 100 cm⁻¹ is damped by Grimme's formula. Only one conformer counts, so entropies and free energies of floppy molecules are rough. All the methods share these terms, and the spin–orbit shift.", "charges_and_bond_orders": "Intrinsic charges and spin populations come from the DFT code's own form of intrinsic atomic orbitals, and bond orders are Wiberg–Mayer indices in similar orbitals.", "spin_orbit_coupling": "Only degenerate radicals' first-order lowering is counted, from their PBE0 orbitals, or for a free atom from the DFT code's built-in PBE atom."}, "check_against_measurements": "On 30 measured exchange enthalpies (nearly all the mean, per ligand, of replacing all of a centre's halides, methyls or hydrides with HF or water), ωB97M-V is off by a mean of 5 kJ/mol (11%), and passes the marks that were set beforehand. Its changes between like molecules are 19% off, and 58 of the 58 clear ones have the right sign. The other methods' mean errors are PBE0-D3(BJ) 15% on 32, r²SCAN-D4 10% on 32, ωB97M(2) 9.7%, CCSD(T) 7.6%. Cases that the two ωB97M functionals were probably fitted to don't count for those.", "check_of_the_search": "Of 139 random reactions that were searched again, with 2.5 times the effort and other random starts, 0 of 263 species and 2 of 32 saddles came out over 4 kJ/mol lower. The largest fall in a barrier was 41 kJ/mol (13%). The reaction enthalpies moved by a mean of 0.1 kJ/mol (0.04%). That leaves out 1 whose repeat hadn't ended.", "products_less_reactants": {"enthalpy_at_298_K_kJ_per_mol": {"ωB97M-V": -66.4, "PBE0-D3(BJ)": -62.3, "r²SCAN-D4": -67.6, "ωB97M(2)": -67.4, "CCSD(T)": -67.8}, "agreement": "The 5 values agree on its sign. They span 5 kJ/mol, or 8% of ωB97M-V's.", "its_parts_kJ_per_mol": {"ωB97M-V electronic energy": -66.1, "spin–orbit shift": 0.0, "PBE0-D3(BJ) zero-point energy": 0.2, "heating to 298 K": -0.6}, "PBE0-D3(BJ)_entropy_at_298_K_J_per_mol_K": -6, "ωB97M-V_Gibbs_energy_at_1_bar_kJ_per_mol": {"298 K": -65, "500 K": -64, "700 K": -63}, "D3(BJ)_dispersion's_part_of_PBE0's_value_kJ_per_mol": 1.7}, "barrier": {"path": "One step, in the reactant's spin, in which one molecule of the co-reactant binds to the centre, and passes a hydrogen to the leaving ligand's donor atom. No other mechanism was searched, and one may be faster. Any complex of the two reactants isn't calculated here. Where a Lewis acid meets a base such as NH3 or H2O, the barrier from their complex can be higher by 100 kJ/mol or more.", "search": "It's the lowest found in 32 tries with the learned potential OrbMol-v2, refined in PBE0-D3(BJ). Only the potential's own saddle, which lies close by, was followed downhill to both sides.", "check_against_measurements": "This kind of step is unchecked, as the check had no such case. A check on 9 measured activation energies (of β-hydride elimination from alkyls of B, Al and Ga, and of the decay of SiH4, Si2H6 and GeH4) missed its marks, as only 5 gave a saddle in PBE0. With ωB97M-V added for such saddles, 9 of the same cases give one, and ωB97M-V is off by a mean of 10 kJ/mol (6.3%), and most on Si2H6, whose saddle lies under its products. Its changes between like molecules are 83% off, and too few are clear for a verdict.", "from_the_separate_reactants_to_the_saddle_without_tunnelling": {"enthalpy_at_298_K_kJ_per_mol": {"ωB97M-V": 215.3, "PBE0-D3(BJ)": 207.3, "r²SCAN-D4": 205.0, "ωB97M(2)": 221.2, "CCSD(T)": 220.7}, "agreement": "The 5 values agree on its sign. They span 16 kJ/mol, or 8% of ωB97M-V's.", "its_parts_kJ_per_mol": {"ωB97M-V electronic energy": 222.3, "spin–orbit shift": 0.0, "PBE0-D3(BJ) zero-point energy": -1.1, "heating to 298 K": -5.9}, "PBE0-D3(BJ)_entropy_at_298_K_J_per_mol_K": -162, "ωB97M-V_Gibbs_energy_at_1_bar_kJ_per_mol": {"298 K": 264, "500 K": 296, "700 K": 328}, "D3(BJ)_dispersion's_part_of_PBE0's_value_kJ_per_mol": -15.6}, "saddle_in_PBE0-D3(BJ)": {"imaginary_wavenumber_cm⁻¹": 826, "breaking": [{"bond": "N–H", "length_Å": 1.122, "order": 0.6}, {"bond": "Si–C", "length_Å": 2.486, "order": 0.29}], "forming": [{"bond": "C–H", "length_Å": 1.627, "order": 0.23}, {"bond": "Si–N", "length_Å": 1.911, "order": 0.54}], "moving_hydrogen's_intrinsic_charge_e": 0.31, "centre's_intrinsic_charge_e": 1.39, "atoms_Å": "Si 0.000 0.000 0.000; C 1.624 -0.520 0.775; H 2.039 0.289 1.379; H 2.336 -0.782 -0.005; H 1.510 -1.400 1.413; C 0.561 -1.911 -1.489; H 1.318 -1.310 -2.000; H 1.092 -2.678 -0.913; H 0.016 -2.438 -2.286; C -0.408 0.829 2.656; N -0.595 1.105 1.256; C -1.849 1.782 1.048; H 0.550 0.349 2.848; H -1.197 0.177 3.073; H -0.435 1.757 3.242; H -2.007 1.988 -0.011; H -1.874 2.739 1.584; H -2.713 1.196 1.413; C -0.448 0.648 -2.724; N -0.134 1.030 -1.373; C 0.314 2.402 -1.295; H -1.196 1.334 -3.144; H 0.431 0.683 -3.382; H -0.846 -0.362 -2.768; H -0.455 3.092 -1.667; H 0.541 2.672 -0.266; H 1.214 2.560 -1.905; N -1.484 -1.203 0.056; H -0.841 -1.757 -0.678; H -1.663 -1.649 0.948; H -2.345 -0.817 -0.313"}}, "rates": {"method": "Transition-state theory for this one path, with no tunnelling or recrossing, for a free precursor molecule in 100 Pa of the co-reactant. It's capped where the step or its reverse would outrun the collisions of hard spheres 5 Å across. Where the two bind by over about 90 kJ/mol, most of the precursor can be held as their complex, and reacts more slowly than this. It's the forward rate alone, in the high-pressure limit, so a small molecule at a reactor's pressure can be far slower, and a surface far faster. The rates aren't checked against measurements, and an error of 10 kJ/mol changes one 8-fold at 300 °C. The methods share their entropies, whose error can be tenfold too, and isn't in the spread.", "200 °C": {"log10_of_the_rate_per_s": {"ωB97M-V": -22.2, "PBE0-D3(BJ)": -21.3, "r²SCAN-D4": -21.1, "ωB97M(2)": -22.9, "CCSD(T)": -22.8}, "spread_across_methods_in_powers_of_ten": 1.8, "in_ωB97M-V": {"set_by": "the saddle", "ΔH_kJ_per_mol": 216, "log10_of_the_prefactor_of_exp(−ΔH/RT)_per_s": 1.6}}, "300 °C": {"log10_of_the_rate_per_s": {"ωB97M-V": -18.0, "PBE0-D3(BJ)": -17.2, "r²SCAN-D4": -17.0, "ωB97M(2)": -18.5, "CCSD(T)": -18.5}, "spread_across_methods_in_powers_of_ten": 1.5, "in_ωB97M-V": {"set_by": "the saddle", "ΔH_kJ_per_mol": 217, "log10_of_the_prefactor_of_exp(−ΔH/RT)_per_s": 1.8}}, "400 °C": {"log10_of_the_rate_per_s": {"ωB97M-V": -14.9, "PBE0-D3(BJ)": -14.3, "r²SCAN-D4": -14.1, "ωB97M(2)": -15.4, "CCSD(T)": -15.4}, "spread_across_methods_in_powers_of_ten": 1.3, "in_ωB97M-V": {"set_by": "the saddle", "ΔH_kJ_per_mol": 218, "log10_of_the_prefactor_of_exp(−ΔH/RT)_per_s": 1.9}}}, "species": [{"species": "SiMe2(NMe2)2", "name": "bis(dimethylamino)dimethylsilane", "formula": "C6H18N2Si", "spin": "singlet", "starts_relaxed": {"by the learned potential": 32, "by DFT, until clearly higher": 1}, "in_PBE0-D3(BJ)": {"bonds_to_the_centre": [{"ligand": "Me", "count": 2, "distances_Å": {"Si–C": 1.873}, "bond_order": 0.84, "relaxed_force_constant_N_per_m": 280, "ligand's_intrinsic_charge_e": -0.32}, {"ligand": "NMe2", "count": 2, "distances_Å": {"Si–N": 1.725}, "bond_order": 0.84, "relaxed_force_constant_N_per_m": 393, "ligand's_intrinsic_charge_e": -0.36}], "angles_degrees": {"C–Si–C": [109], "C–Si–N": [108, 114], "N–Si–N": [106]}, "centre's_charge_e": {"intrinsic": 1.36, "Bader": 3.01}, "dipole_moment_D": 0.07, "highest_filled_level_eV": -5.99, "orbital_gap_eV": 5.73, "zero_point_energy_kJ_per_mol": 628.7, "entropy_at_298_K_J_per_mol_K": 477, "strongest_harmonic_infrared_bands_[cm⁻¹,km/mol]": [[1022, 224], [1241, 133], [1327, 146], [2971, 428], [3013, 203]], "atoms_Å": "Si 0.000 0.000 0.000; C 1.842 0.136 0.307; H 2.139 1.159 0.547; H 2.374 -0.159 -0.602; H 2.187 -0.516 1.112; C -0.422 -1.795 -0.328; H -0.202 -2.379 0.570; H -1.482 -1.927 -0.557; H 0.159 -2.224 -1.147; C -0.241 0.728 2.696; N -0.808 0.657 1.376; C -2.242 0.797 1.371; H 0.846 0.664 2.657; H -0.602 -0.078 3.353; H -0.500 1.678 3.180; H -2.620 0.770 0.348; H -2.544 1.755 1.814; H -2.743 0.002 1.943; C -0.714 0.389 -2.682; N -0.542 0.919 -1.356; C -0.459 2.358 -1.331; H -1.619 0.799 -3.150; H 0.130 0.631 -3.346; H -0.819 -0.695 -2.658; H -1.364 2.810 -1.757; H -0.362 2.712 -0.304; H 0.398 2.738 -1.908"}}, {"species": "NH3", "name": "ammonia", "formula": "H3N", "smiles": "N", "spin": "singlet"}, {"species": "SiMe(NH2)(NMe2)2", "name": "aminobis(dimethylamino)(methyl)silane", "formula": "C5H17N3Si", "spin": "singlet", "starts_relaxed": {"by the learned potential": 32, "by DFT, until clearly higher": 3}, "in_PBE0-D3(BJ)": {"bonds_to_the_centre": [{"ligand": "Me", "count": 1, "distances_Å": {"Si–C": 1.868}, "bond_order": 0.83, "relaxed_force_constant_N_per_m": 286, "ligand's_intrinsic_charge_e": -0.32}, {"ligand": "NH2", "count": 1, "distances_Å": {"Si–N": 1.726}, "bond_order": 0.85, "relaxed_force_constant_N_per_m": 368, "ligand's_intrinsic_charge_e": -0.38}, {"ligand": "NMe2", "count": 2, "distances_Å": {"Si–N": 1.725}, "bond_order": 0.82, "relaxed_force_constant_N_per_m": 388, "ligand's_intrinsic_charge_e": -0.37}], "angles_degrees": {"C–Si–N": [105, 108, 116], "N–Si–N": [105, 118]}, "centre's_charge_e": {"intrinsic": 1.44, "Bader": 3.08}, "dipole_moment_D": 0.81, "highest_filled_level_eV": -5.99, "orbital_gap_eV": 5.7, "zero_point_energy_kJ_per_mol": 602.0, "entropy_at_298_K_J_per_mol_K": 478, "strongest_harmonic_infrared_bands_[cm⁻¹,km/mol]": [[882, 121], [1023, 218], [1328, 144], [2971, 339], [3014, 214]], "atoms_Å": "Si 0.000 0.000 0.000; C 1.154 -0.322 -1.433; H 1.010 -1.306 -1.887; H 2.185 -0.273 -1.075; H 1.037 0.430 -2.216; N 0.300 -1.275 1.125; H 0.501 -2.198 0.778; H -0.219 -1.327 1.986; C -2.694 0.466 0.257; N -1.597 0.173 -0.630; C -2.030 -0.390 -1.881; H -3.276 -0.433 0.511; H -3.388 1.184 -0.199; H -2.326 0.904 1.186; H -1.184 -0.568 -2.543; H -2.562 -1.345 -1.751; H -2.717 0.293 -2.397; C 1.302 1.550 1.911; N 0.286 1.443 0.893; C -0.159 2.731 0.423; H 2.178 2.112 1.557; H 0.916 2.076 2.794; H 1.635 0.561 2.221; H -0.912 2.612 -0.357; H -0.603 3.315 1.239; H 0.669 3.326 0.012"}}, {"species": "CH4", "name": "methane", "formula": "CH4", "smiles": "C", "spin": "singlet"}], "run_times": ["search over shapes, conformers and spins, with the learned potential OrbMol-v2, 4 runs (4 to 27 atoms): 11 to 100 s each on 4 vCPUs (AMD EPYC).", "PBE0-D3(BJ) relaxations and vibrations, in the DFT code, 2 runs (26 to 27 atoms): 85 to 117 s each on 8 vCPUs (AMD EPYC).", "single points in four functionals, with PBE0's charges and bond orders, in the DFT code, 2 runs (26 to 27 atoms): 93 to 113 s each on 8 vCPUs (AMD EPYC).", "PBE0-D3(BJ) relaxations and vibrations, in the DFT code, 2 runs (4 to 5 atoms): 7 s each on 4 vCPUs (AMD EPYC).", "single points in four functionals, with PBE0's charges and bond orders, in the DFT code, 2 runs (4 to 5 atoms): 14 to 15 s each on 4 vCPUs (AMD EPYC).", "CCSD(T) in a triple-zeta basis, and MP2 in a quadruple-zeta one, in the DFT code, 2 runs (26 to 27 atoms): 379 to 429 s each on 32 vCPUs (AMD EPYC).", "CCSD(T) in a triple-zeta basis, and MP2 in a quadruple-zeta one, in the DFT code, 2 runs (4 to 5 atoms): 3 to 5 s each on 4 vCPUs (AMD EPYC).", "search for the saddle point, with the learned potential OrbMol-v2 (31 atoms): 1,025 s on 4 vCPUs (AMD EPYC).", "PBE0-D3(BJ) saddle search and vibrations, in the DFT code (31 atoms): 87 s on 16 vCPUs (AMD EPYC).", "single points in four functionals, with PBE0's charges and bond orders, in the DFT code (31 atoms): 75 s on 16 vCPUs (AMD EPYC).", "CCSD(T) in a triple-zeta basis, and MP2 in a quadruple-zeta one, in the DFT code (31 atoms): 34 s on one H200."]}